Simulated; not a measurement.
{"formula": "NaCo(CO3)(PO4)", "space_group": "P2_1", "property": "altermagnetism and spin splitting", "method": {"name": "r²SCAN+U (U = 2.3 eV on Co)", "program": "dft", "known_error": "Its classing of a given order agreed with a second analysis for all 137 antiferromagnets in our tests, so it is as sure as the calculated order and structure."}, "notes": ["These values belong to the calculated collinear order, which may well not be the real one, and another order would have others.", "The remaining notes are on the crystal's structure and ground state.", "In our tests on oxides, the gap in r²SCAN with a U missed measured ones by 0.5 eV on average, and was about as often too wide as too narrow.", "r²SCAN+U can choose the wrong magnetic order, or give one to a crystal that really has none."], "caution": "The crystal's structure or ground state is in some doubt; see the notes after the results.", "values": {"is_altermagnet": false, "largest_spin_moment_within_a_sphere_μB": 1.18, "best_other_order_less_best_altermagnet_meV_per_magnetic_atom": -3.2}, "structure": {"cell": {"a": 4.973, "b": 6.018, "c": 9.151, "beta": 89.21}, "sites": [["Na", "2a", 0.212, 0, 0.2691], ["Co", "2a", 0.227, 0.8202, 0.8432], ["C", "2a", 0.3311, 0.8219, 0.5943], ["P", "2a", 0.2927, 0.3147, 0.9347], ["O", "2a", 0.0882, 0.8152, 0.6511], ["O", "2a", 0.1279, 0.3082, 0.0756], ["O", "2a", 0.2247, 0.5114, 0.8323], ["O", "2a", 0.2275, 0.122, 0.8294], ["O", "2a", 0.3899, 0.8326, 0.4651], ["O", "2a", 0.4052, 0.8229, 0.0304], ["O", "2a", 0.5047, 0.8166, 0.7023]], "relaxed_in": "r²SCAN+U (U = 2.3 eV on Co)", "starting_structure": "a calculated one from the Materials Project"}, "ground_state": {"method": "r²SCAN+U", "program": "dft", "energy_above_hull_meV_per_atom": 89, "magnetic_order": "antiferromagnetic"}, "notes_on_the_results": {"notes": ["In the calculated order, spins are opposed in half of the Co–Co pairs at 4.71 Å and in none at 4.97 Å. The real crystal's pattern can be another.", "It isn't an altermagnet, since a translation takes one spin's atoms to the other's, which makes the two spins' bands the same at every k-point. Of the orders that were searched, the best altermagnet lies 3.2 meV per Co higher. That compares the best order of each sort on the structure and k-points of the search's rougher runs, and so leaves out what each gains by relaxing.", "The remaining notes are on the crystal's structure and ground state.", "The crystal's relaxation moved far from the starting structure."]}}